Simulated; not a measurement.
{"formula": "Sr2Ag3AuZn4", "space_group": "P-4m2", "property": "optical response and colour of a metal", "method": {"name": "r²SCAN", "program": "dft", "known_error": "In our tests on 21 metals, its reflectance near 633 nm missed the measured one by 4 percentage points in the median, but by 19 to 28 in copper, TiN and AuAl₂, and in an earlier test by 38 in VN."}, "notes": ["The spectrum is that of independent particles, without local fields or spin–orbit coupling. The free electrons' damping isn't calculated, but taken as 0.1 eV. The transitions between bands are smeared by 0.1 eV, and their lifetimes, which would smooth peaks and dips, are left out.", "A reflectance is a flat surface's at normal incidence, and the colour is that of its mirror reflection in daylight. They and ε are means over polarisations. The film is free-standing and has that mean ε, and the sunlight is AM1.5G. The sphere is far smaller than the wavelength, and a value for a range is a mean over photon energy.", "r²SCAN puts the filled d bands of Ag too high, so any transitions from them begin too low, in a true metal by some tenths of an eV.", "The lowest plasmon is taken as the first energy at which ε₁ rises through zero with an ε₂ under 2, or under 5 if that zero is sharp. The strongest peak of energy loss can lie far higher."], "structure": {"cell": {"a": 4.637, "c": 10.047}, "sites": [["Sr", "2g", 0, 0.5, 0.2456], ["Ag", "1a", 0, 0, 0], ["Ag", "2g", 0, 0.5, 0.6235], ["Au", "1b", 0.5, 0.5, 0], ["Zn", "1c", 0.5, 0.5, 0.5], ["Zn", "1d", 0, 0, 0.5], ["Zn", "2g", 0, 0.5, 0.8799]], "relaxed_in": "r²SCAN", "starting_structure": "a calculated one from the Alexandria database"}, "values": {"unscreened_plasma_energy_of_free_electrons_eV": 5.43, "least_unscreened_plasma_energy_over_polarisations_eV": 4.35, "polarisation_of_plasmon_and_onset": "across c", "lowest_plasmon_eV": 4.33, "interband_onset_eV": null, "width_of_clear_window_above_plasmon_eV": 0.0, "reflectance_percent": {"450 nm": 74, "550 nm": 74, "633 nm": 76, "650 nm": 75}, "permittivity_at_633_nm": {"ε1": -17, "ε2": 13}, "interband_ε2": {"0.5 eV": 59, "0.75 eV": 40, "1 eV": 35, "1.25 eV": 33, "1.5 eV": 20, "2 eV": 12, "3 eV": 4.1, "5 eV": 3.9}, "plasmonic_quality_−ε1/ε2_at_633_nm": 1.2, "colour_CIELAB": {"L*": 89, "a*": 1, "b*": 1, "C*": 2}, "sunlight_absorbed_by_an_opaque_piece_percent": 23, "daylight_through_a_10_nm_film_percent": 33, "width_of_hyperbolic_range_eV": 0.0, "absorption_of_a_small_sphere_in_water_um2_per_um3": {"400 to 700 nm": 21, "700 to 1350 nm": 3.4}, "mean_interband_ε2_from_800_to_2500_nm": 35}, "ground_state": {"method": "r²SCAN", "program": "dft", "energy_above_hull_meV_per_atom": 50, "magnetic_order": "none"}, "notes_on_the_results": {"notes": ["The free electrons' plasma energy is 5.43 eV (5.9 across c and 4.3 along c). The plasmon is given for light polarised across c, where the crystal conducts best. With the transitions between bands, the lowest plasmon lies at 4.33 eV, where that polarisation's ε₁ rises through zero and ε₂, with the free electrons' part, is 1.9. By axis, the lowest plasmons are: 4.33 eV across c and none under 8 eV (a zero at 4.48 eV is too damped) along c.", "Up to 8 eV, the mean ε₂ of the transitions between bands has a local peak of 4.6 at 5.3 eV. For light polarised across c, the ε₂ of the transitions between bands is already over 1 at 0.3 eV, the lowest energy that is looked at, so no onset is given. It is over 1 at the plasmon, so no clear window, in which it would stay under 1, opens there.", "At 633 nm, depending on the polarisation, it reflects 78% across c and 73% along c, a contrast of 5 points.", "Between 0.5 and 5 eV, a small sphere of it in water absorbs with its most prominent peak at 3.72 eV, where its cross-section for each volume is 174 μm² per μm³ and ε is −3.2 + 2.1i for the polarisation that absorbs most. The sphere's plasmon needs ε₁ near −3.5 and a small ε₂.", "From 5.24 eV to 5.48 eV, ε₁ is negative for one polarisation and positive for another, and that is the widest of several such stretches. But to count as hyperbolic it has to be larger in size than ε₂ in both, and no such range is 0.05 eV wide. Within that stretch it comes nearest at 5.33 eV, where ε is −0.31 + 4.6i across c and 0.30 + 4.3i along c."]}, "run_times": {"this_property": ["r²SCAN single point with independent-particle optics (10 atoms, 294 k-points, 147-point k-mesh for the optics, 148 bands, k·p interpolation between the k-points): 1.8 min on 4 vCPUs (AMD EPYC)."]}}